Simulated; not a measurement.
{"material": "amorphous Al₀.₈Y₀.₂O₁.₂₉N₀.₁₄ on 4H-SiC", "family": "amorphous insulators on GaN and silicon carbide", "design": {"channel": "4H-SiC", "host": "Al", "guest": "Y", "share": 0.2, "nitrogen": 0.1}, "what": "one cell of amorphous Al₀.₈Y₀.₂O₁.₂₉N₀.₁₄", "formula": "Al39Y10N7O63", "method": "Quenched from the melt with the learned potential PET-MAD, which also gave the vibrations, and relaxed with its cell in r²SCAN (our DFT code). The gap with vibrations is from one snapshot, so its difference from the gap at rest is noisy. A gap is at Γ. It passes over one filled level for every 20 anions, and up to as many empty ones that are spread over fewer than ten atoms. Our DFT code is version 0.2.0, and VASP is version 6.6.1, in our patched build r10. PET-MAD gives forces in two ways, as the gradient of its energy and by a quicker direct prediction, which needn't agree with it. This cell was quenched with the gradient, and the glasses in the method's own check against measurements with the direct forces. The optical permittivity is from r²SCAN in VASP.", "check_against_measurements": {"summary": "Barriers for holes were compared with 18 photoemission values from three groups, mostly of simple oxides on GaN. A change of insulator within one group's values was 0.63 eV off, against 1.03 eV for predicting no change, but among the metal oxides alone it was hardly better than predicting no change. Barriers for electrons failed the same check (1.6 eV off, no better than no change), and oxynitrides, the interface's own dipole and the other properties are unchecked.", "properties": {"barrier for holes": {"bar": "missed, with an error in a change of 0.63 eV, where 0.5 was allowed and predicting no change gives 1.03", "least_change_taken_as_resolved": "0.65 eV"}}, "failed": {"barrier for electrons": "an error in a change of 1.63 eV, against a bar of 0.50 and 1.60 for predicting no change"}}, "known_limit": "Against 12 measured cases on GaN and SiC, ten of this method's conduction edges were within about 0.8 eV, as often high as low. MgO's was about 3 eV too low, and that of an oxide of Al and Ti 1.5 eV too high. So a change in the barrier for electrons between insulators was no better than predicting none.", "caveats": ["By our own rule, a cell is partly crystallised if its cations' strongest Bragg peak is over half a perfect crystal's. Glassy ones have 0.15 to 0.4 of it, and some lie between.", "The hybrid's gaps of these glasses can miss those of real films by about 2 eV either way. Silica's is 9.9 eV against a measured 8.9 (Afanas'ev and Stesmans, 2000), and MgO's barriers on GaN are 2.3 eV for holes and 0.1 for electrons, against a measured 1.2 and 2.8 (Supardan and colleagues, 2019)."], "quench_ps": 13.8, "partly_crystallised": false, "density_g_cm3": 3.607, "optical_permittivity_zz": 3.181, "gap_ev": {"r2scan": 3.947, "hse06": 4.89, "dielectric_dependent_pbe0": 6.202, "dielectric_dependent_pbe0_with_vibrations": 5.918}, "cations": {"Al": {"anions_around": 4.436, "median_bond_angstrom": 1.819}, "Y": {"anions_around": 7.1, "median_bond_angstrom": 2.355}}, "largest_force_left_ev_angstrom": 0.071, "structure_from_learned_potential": {"lattice_angstrom": [[11.231, 0.0, 0.0], [0.0, 11.231, 0.0], [0.0, 0.0, 11.231]], "sites_fractional": [["O", 0.9188, 0.1259, 0.034], ["Al", 0.767, 0.8218, 0.7716], ["O", 0.7702, 0.5206, 0.6033], ["O", 0.3907, 0.9083, 0.2016], ["Al", 0.6849, 0.3341, 0.8916], ["O", 0.2105, 0.4829, 0.8801], ["Al", 0.0117, 0.0575, 0.1469], ["Y", 0.3611, 0.4972, 0.0155], ["O", 0.6555, 0.1041, 0.3445], ["Al", 0.5212, 0.9945, 0.6806], ["O", 0.5035, 0.6471, 0.5568], ["O", 0.2942, 0.2591, 0.5277], ["N", 0.4658, 0.4793, 0.2029], ["Y", 0.5317, 0.2914, 0.1771], ["O", 0.0338, 0.9109, 0.4003], ["O", 0.1737, 0.0552, 0.6517], ["O", 0.0816, 0.7012, 0.8188], ["O", 0.2745, 0.3119, 0.0241], ["Al", 0.9113, 0.8351, 0.5265], ["Al", 0.0358, 0.2959, 0.401], ["O", 0.0111, 0.5842, 0.2547], ["O", 0.3856, 0.0696, 0.6591], ["O", 0.7145, 0.2971, 0.2257], ["O", 0.6808, 0.3257, 0.4944], ["O", 0.0854, 0.4025, 0.5126], ["Al", 0.8553, 0.605, 0.7061], ["Al", 0.6745, 0.4039, 0.6584], ["O", 0.7554, 0.6787, 0.8381], ["Al", 0.2337, 0.4052, 0.569], ["Al", 0.9539, 0.0479, 0.4178], ["O", 0.7464, 0.9074, 0.2677], ["Al", 0.4341, 0.5672, 0.6875], ["O", 0.561, 0.8425, 0.4137], ["Al", 0.5983, 0.189, 0.4621], ["Al", 0.7165, 0.8263, 0.13], ["O", 0.0235, 0.5598, 0.0192], ["O", 0.6454, 0.9143, 0.764], ["Al", 0.4095, 0.0576, 0.1463], ["O", 0.8298, 0.9713, 0.4928], ["Al", 0.911, 0.9682, 0.9597], ["O", 0.5514, 0.0833, 0.8386], ["O", 0.3004, 0.8814, 0.4747], ["O", 0.8147, 0.3468, 0.9816], ["Al", 0.405, 0.7577, 0.9428], ["O", 0.5302, 0.8399, 0.9668], ["Al", 0.9558, 0.2777, 0.0033], ["O", 0.3569, 0.0781, 0.9969], ["Al", 0.2781, 0.8037, 0.1329], ["N", 0.4518, 0.6246, 0.8453], ["Al", 0.3182, 0.272, 0.3714], ["Al", 0.3359, 0.5495, 0.2762], ["O", 0.9821, 0.914, 0.0973], ["O", 0.2948, 0.5308, 0.6327], ["O", 0.3692, 0.684, 0.0849], ["N", 0.6748, 0.5295, 0.3395], ["Al", 0.173, 0.8277, 0.3997], ["Al", 0.2745, 0.1814, 0.6674], ["O", 0.0167, 0.8718, 0.6354], ["O", 0.2276, 0.5138, 0.1701], ["O", 0.0514, 0.2874, 0.8822], ["O", 0.1713, 0.7969, 0.2442], ["O", 0.0492, 0.3345, 0.1212], ["Al", 0.4839, 0.8011, 0.2748], ["Y", 0.5074, 0.4577, 0.4465], ["O", 0.9933, 0.178, 0.4899], ["N", 0.0817, 0.9782, 0.8814], ["O", 0.9336, 0.5043, 0.8075], ["Y", 0.993, 0.5622, 0.4436], ["Y", 0.7469, 0.093, 0.1737], ["O", 0.7981, 0.762, 0.6302], ["Al", 0.756, 0.3842, 0.35], ["Al", 0.6008, 0.5737, 0.192], ["Al", 0.6785, 0.9697, 0.4196], ["N", 0.7461, 0.948, 0.0168], ["O", 0.9096, 0.3848, 0.3701], ["O", 0.3475, 0.1885, 0.2228], ["Y", 0.961, 0.772, 0.2325], ["O", 0.1565, 0.0963, 0.1097], ["O", 0.5449, 0.2976, 0.9611], ["Al", 0.0768, 0.4925, 0.1491], ["Al", 0.1571, 0.8314, 0.8573], ["O", 0.637, 0.5591, 0.0348], ["Al", 0.2074, 0.3242, 0.8683], ["Al", 0.0399, 0.0071, 0.7245], ["O", 0.1375, 0.7045, 0.4879], ["O", 0.9337, 0.0986, 0.2718], ["O", 0.1645, 0.2705, 0.31], ["Y", 0.6946, 0.6742, 0.472], ["O", 0.5551, 0.0998, 0.1183], ["N", 0.6163, 0.062, 0.5636], ["O", 0.9865, 0.63, 0.6262], ["O", 0.8683, 0.9335, 0.8076], ["O", 0.1759, 0.3172, 0.7009], ["O", 0.7301, 0.2764, 0.745], ["O", 0.5965, 0.7356, 0.1927], ["O", 0.6707, 0.4726, 0.82], ["Al", 0.0744, 0.5558, 0.8713], ["Al", 0.4324, 0.7834, 0.5068], ["Al", 0.6134, 0.959, 0.9225], ["Al", 0.2943, 0.9413, 0.6277], ["O", 0.9425, 0.1299, 0.7122], ["O", 0.331, 0.2321, 0.8144], ["O", 0.8757, 0.7276, 0.4147], ["O", 0.4436, 0.8617, 0.6424], ["N", 0.2634, 0.8514, 0.9773], ["O", 0.8224, 0.7119, 0.1103], ["O", 0.4818, 0.2691, 0.387], ["Al", 0.2114, 0.0139, 0.9783], ["Al", 0.6075, 0.6021, 0.8838], ["O", 0.3915, 0.6908, 0.3448], ["O", 0.522, 0.4366, 0.6431], ["Al", 0.4455, 0.1796, 0.907], ["Y", 0.8327, 0.5562, 0.9901], ["Al", 0.106, 0.7327, 0.6477], ["Al", 0.1995, 0.2494, 0.1503], ["Y", 0.7591, 0.0842, 0.7006], ["Y", 0.9851, 0.3109, 0.6909], ["O", 0.2261, 0.8233, 0.7123], ["O", 0.3134, 0.4428, 0.3974]]}, "structure_after_r2scan": {"lattice_angstrom": [[11.431, 0.02, 0.107], [0.02, 11.157, -0.27], [0.107, -0.27, 11.006]], "sites_fractional": [["O", 0.9212, 0.1219, 0.0396], ["Al", 0.7547, 0.8329, 0.8129], ["O", 0.773, 0.5202, 0.6003], ["O", 0.3912, 0.9092, 0.2038], ["Al", 0.684, 0.329, 0.8873], ["O", 0.2117, 0.4883, 0.8843], ["Al", 0.0116, 0.0556, 0.1574], ["Y", 0.3664, 0.4941, 0.0134], ["O", 0.6401, 0.0938, 0.3348], ["Al", 0.5224, 0.0034, 0.6844], ["O", 0.503, 0.6477, 0.5581], ["O", 0.2905, 0.2589, 0.5217], ["N", 0.4668, 0.476, 0.2039], ["Y", 0.5354, 0.2875, 0.1743], ["O", 0.0511, 0.9252, 0.3804], ["O", 0.1792, 0.0606, 0.6584], ["O", 0.089, 0.6994, 0.81], ["O", 0.2715, 0.3111, 0.0219], ["Al", 0.8958, 0.8206, 0.5579], ["Al", 0.034, 0.2942, 0.3995], ["O", 0.0069, 0.5827, 0.2575], ["O", 0.389, 0.0772, 0.6487], ["O", 0.7152, 0.2862, 0.2223], ["O", 0.6806, 0.321, 0.4896], ["O", 0.0837, 0.4096, 0.5114], ["Al", 0.8461, 0.6134, 0.7105], ["Al", 0.6791, 0.3991, 0.6522], ["O", 0.7529, 0.6772, 0.8518], ["Al", 0.2314, 0.4082, 0.5643], ["Al", 0.9577, 0.044, 0.4273], ["O", 0.7509, 0.9048, 0.268], ["Al", 0.4386, 0.5664, 0.6887], ["O", 0.5613, 0.84, 0.4129], ["Al", 0.5933, 0.1851, 0.4608], ["Al", 0.721, 0.8185, 0.1287], ["O", 0.0238, 0.5611, 0.0182], ["O", 0.6445, 0.928, 0.7724], ["Al", 0.4147, 0.0503, 0.1348], ["O", 0.8338, 0.9672, 0.5008], ["Al", 0.9199, 0.965, 0.958], ["O", 0.5401, 0.0941, 0.8375], ["O", 0.3016, 0.878, 0.4741], ["O", 0.8152, 0.338, 0.9757], ["Al", 0.4099, 0.7595, 0.9428], ["O", 0.5176, 0.8594, 0.9712], ["Al", 0.9552, 0.2728, 0.0042], ["O", 0.3517, 0.0806, 0.9905], ["Al", 0.2795, 0.8022, 0.1331], ["N", 0.4611, 0.6228, 0.8488], ["Al", 0.3199, 0.2692, 0.3657], ["Al", 0.3353, 0.5476, 0.2792], ["O", 0.9777, 0.9122, 0.101], ["O", 0.303, 0.5287, 0.6324], ["O", 0.376, 0.6853, 0.0849], ["N", 0.674, 0.525, 0.3387], ["Al", 0.1738, 0.8278, 0.3981], ["Al", 0.2769, 0.1874, 0.662], ["O", 0.0213, 0.8833, 0.6248], ["O", 0.2288, 0.5163, 0.1706], ["O", 0.0523, 0.289, 0.883], ["O", 0.1737, 0.7833, 0.2413], ["O", 0.0484, 0.336, 0.1229], ["Al", 0.4829, 0.7992, 0.2711], ["Y", 0.5052, 0.4575, 0.4455], ["O", 0.9949, 0.1828, 0.4987], ["N", 0.0845, 0.9755, 0.8845], ["O", 0.9382, 0.5109, 0.7975], ["Y", 0.9807, 0.5613, 0.4452], ["Y", 0.7521, 0.0858, 0.1746], ["O", 0.7767, 0.7659, 0.6509], ["Al", 0.7554, 0.3789, 0.3498], ["Al", 0.6012, 0.5695, 0.1937], ["Al", 0.6778, 0.967, 0.4177], ["N", 0.7469, 0.9294, 0.0038], ["O", 0.9066, 0.3793, 0.3716], ["O", 0.3542, 0.1864, 0.2152], ["Y", 0.9615, 0.7734, 0.239], ["O", 0.153, 0.0955, 0.1145], ["O", 0.5397, 0.3054, 0.9609], ["Al", 0.0805, 0.4959, 0.1464], ["Al", 0.1623, 0.8295, 0.8553], ["O", 0.6421, 0.5477, 0.0364], ["Al", 0.2035, 0.3293, 0.8666], ["Al", 0.046, 0.0116, 0.7277], ["O", 0.1335, 0.7028, 0.4822], ["O", 0.9274, 0.103, 0.2828], ["O", 0.1656, 0.2671, 0.3094], ["Y", 0.6898, 0.6763, 0.4777], ["O", 0.5603, 0.0861, 0.0902], ["N", 0.6182, 0.061, 0.5608], ["O", 0.9661, 0.6639, 0.6231], ["O", 0.8746, 0.9297, 0.806], ["O", 0.1731, 0.3236, 0.6982], ["O", 0.729, 0.2687, 0.7361], ["O", 0.598, 0.7329, 0.1878], ["O", 0.679, 0.4675, 0.8171], ["Al", 0.0766, 0.5582, 0.8679], ["Al", 0.4327, 0.7825, 0.5067], ["Al", 0.6007, 0.9818, 0.9396], ["Al", 0.2987, 0.9463, 0.6284], ["O", 0.9444, 0.1288, 0.7213], ["O", 0.3313, 0.2465, 0.808], ["O", 0.8686, 0.7322, 0.4213], ["O", 0.4436, 0.8673, 0.6467], ["N", 0.2645, 0.8495, 0.9774], ["O", 0.8262, 0.7047, 0.1147], ["O", 0.4812, 0.2668, 0.3865], ["Al", 0.2108, 0.0124, 0.9812], ["Al", 0.6121, 0.595, 0.8878], ["O", 0.396, 0.6896, 0.3468], ["O", 0.529, 0.4371, 0.6424], ["Al", 0.4341, 0.1905, 0.9051], ["Y", 0.836, 0.5481, 0.9903], ["Al", 0.1038, 0.7419, 0.6413], ["Al", 0.1964, 0.2501, 0.1475], ["Y", 0.7668, 0.0719, 0.692], ["Y", 0.9859, 0.3069, 0.6877], ["O", 0.2255, 0.8281, 0.7059], ["O", 0.3129, 0.4401, 0.3957]]}, "run_times": ["r²SCAN and HSE06 on the channel's crystal in our DFT code (8 atoms): 8 s on 16 vCPUs (Intel Xeon).", "melt and quench of the insulator on the channel with PET-MAD, 10 runs (289 atoms): 666 to 1,833 s each on 16 vCPUs (AMD EPYC, Intel Xeon).", "r²SCAN relaxation of the stack in our DFT code, 10 runs (385 atoms): 175 to 347 s each on 16 vCPUs (Intel Xeon).", "melt, quench and vibrations of the glass with PET-MAD, on its energy's gradient, 6 runs (119 atoms): 2,764 to 5,544 s each on 4 vCPUs (AMD EPYC, Intel Xeon).", "r²SCAN relaxation of the glass in our DFT code, 6 runs (119 atoms): 81 to 229 s each on 16 vCPUs (AMD EPYC, Intel Xeon).", "levels of the glass in our DFT code, once with HSE06 and twice with dielectric-dependent PBE0, 6 runs (119 atoms): 150 to 513 s each on 16 vCPUs (AMD EPYC, Intel Xeon)."]}